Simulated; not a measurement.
{"formula": "P2Te", "space_group": "C2/m", "property": "orbital make-up of the electronic states", "method": {"name": "r²SCAN+rVV10, with Löwdin's projections of the states", "program": "our DFT code", "known_error": "In our tests on 61 crystals, our DFT code and VASP agreed within 0.05 eV on a centre and 1 point on a share nine times in ten, but another choice of orbitals often changes a share by 10 to 60% of itself, and typically moves a centre by 0.1 eV, or by 0.3 for an early metal's d and 0.7 for a metal's p."}, "notes": ["Our DFT code projects the states on free atoms' orbitals, made orthogonal by Löwdin's method, and our own script averages over energy, so counts and shares are approximate.", "A shell's centre is the mean energy of the middle 80% of its filled states, over all its element's atoms, and its marks are the means around their 10% and 90% points. Its count includes its share of the bonds, so a formally empty shell has one too.", "Energies are from the Fermi level, and states are counted down to −17 eV. A shell may have gaps between its marks, so its centre is a mean and needn't be a level. Weight in a distant band can pull a mark far out, and the centre too.", "Densities of states are of both spins, and are converged to about 5%, except beside narrow peaks and in dips. Those at the Fermi level are averaged over about 0.1 eV, so beside a steep edge they take in its tail.", "The rest of the states lies in shells that aren't named, such as most elements' outer s, or in no orbital, as between the atoms.", "These states are calculated without spin–orbit coupling, which would split Te 5p."], "values": {"filled_shells": {"P 3p": {"electrons_per_atom": 3.3, "centre_eV": -4.17, "lower_mark_eV": -10.6, "upper_mark_eV": -1.1}, "Te 5s": {"electrons_per_atom": 1.9, "centre_eV": -10.85, "lower_mark_eV": -12.6, "upper_mark_eV": -6.1}, "Te 5p": {"electrons_per_atom": 4.0, "centre_eV": -2.45, "lower_mark_eV": -6.2, "upper_mark_eV": -0.3}}, "states_at_the_fermi_level_per_eV_per_atom": 0.32, "mean_states_per_eV_per_atom_in_ranges_from_the_fermi_level": {"−1.5 to 0 eV": 0.59, "−0.3 to 0 eV": 0.6, "0 to 0.3 eV": 0.26, "0 to 1.5 eV": 0.16}, "shares_at_the_fermi_level_percent": {"Te 5p": 62, "P 3p": 29, "Te 5s": 1, "the rest": 8}, "states_at_the_fermi_level_per_eV_per_atom_of_its_element": {"P 3p": 0.14, "Te 5s": 0.012, "Te 5p": 0.59}}, "structure": {"cell": {"a": 11.075, "b": 3.217, "c": 9.681, "beta": 123.74}, "sites": [["P", "4i", 0.1202, 0, 0.0564], ["P", "4i", 0.3026, 0, 0.7573], ["Te", "4i", 0.474, 0, 0.6624]], "relaxed_in": "r²SCAN+rVV10", "starting_structure": "a calculated one from the Alexandria database"}, "ground_state": {"method": "r²SCAN+rVV10", "program": "our DFT code", "energy_above_hull_meV_per_atom": 95, "magnetic_order": "none"}, "notes_on_the_results": {"notes": ["Within 1.5 eV of the Fermi level the density of states, per eV and atom and averaged over about 0.1 eV, is highest (0.75) at −0.45 eV. Within 1.5 eV of the Fermi level it is lowest (0.11) at +0.55 eV."]}, "run_times": {"this_property": ["Our DFT code, r²SCAN+rVV10 single point with density of states (6 atoms, 12×12×12 k-mesh, 22×22×22 k-mesh for the density of states): 56 s on 16 vCPUs (AMD EPYC)."]}}